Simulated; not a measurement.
{"formula": "V3O2(BO3)", "space_group": "P2_12_12", "property": "electric field gradients and quadrupole couplings", "method": {"name": "r²SCAN+U (U = 1 eV on V)", "program": "dft", "known_error": "In our tests on 74 crystals, none a known magnet or with a U, 83 quadrupole couplings lay typically 10% from the measured ones, but small ones can be far off, and in four salts with nearly degenerate d orbitals Fe's Mössbauer splittings were mostly 1.6 to 3 times too large."}, "notes": ["The gradients are for atoms at rest. Vzz is the tensor's principal value of largest size. A coupling is the size of eQVzz/h, for the isotope's tabulated quadrupole moment Q (Stone, IAEA, INDC(NDS)-0833, 2021). A site's number counts its element's sites in the structure's order.", "The gradients are those of the magnetic state, whose order, uneven filling of the orbitals or slight distortion can give a site a gradient or an asymmetry that the structure's symmetry forbids. Where it makes a site's atoms differ, the largest is given. An NQR line leaves out the hyperfine field of that order, which would split it.", "The remaining notes are on the crystal's structure and ground state.", "In our tests on oxides, the gap in r²SCAN with a U missed measured ones by 0.5 eV on average, and was about as often too wide as too narrow.", "r²SCAN+U can choose the wrong magnetic order, or give one to a crystal that really has none."], "caution": "Some of these results are doubtful; see the notes after them.", "structure": {"cell": {"a": 9.474, "b": 12.498, "c": 3.005}, "sites": [["V", "2a", 0, 0, 0.0171], ["V", "2b", 0, 0.5, 0.46], ["V", "4c", 0.0012, 0.7806, 0.4871], ["V", "4c", 0.2432, 0.6119, 0.986], ["B", "4c", 0.2259, 0.3601, 0.9882], ["O", "4c", 0.114, 0.641, 0.4892], ["O", "4c", 0.115, 0.0755, 0.5171], ["O", "4c", 0.1286, 0.8598, 0.991], ["O", "4c", 0.1534, 0.4557, 0.965], ["O", "4c", 0.1536, 0.2642, 0.9901]], "relaxed_in": "r²SCAN+U (U = 1 eV on V)", "starting_structure": "a calculated one from the Materials Project"}, "values": {"sites": {"V1": {"Vzz_1e21_V_per_m2": -2.59, "asymmetry": 0.73, "isotope": "51V", "quadrupole_coupling_size_MHz": 3.25, "highest_NQR_line_MHz": 0.657}, "V2": {"Vzz_1e21_V_per_m2": -4.92, "asymmetry": 0.03, "isotope": "51V", "quadrupole_coupling_size_MHz": 6.19, "highest_NQR_line_MHz": 1.33}, "V3": {"Vzz_1e21_V_per_m2": -4.44, "asymmetry": 0.06, "isotope": "51V", "quadrupole_coupling_size_MHz": 5.58, "highest_NQR_line_MHz": 1.2}, "V4": {"Vzz_1e21_V_per_m2": -4.52, "asymmetry": 0.89, "isotope": "51V", "quadrupole_coupling_size_MHz": 5.69, "highest_NQR_line_MHz": 1.12}, "B": {"Vzz_1e21_V_per_m2": 2.72, "asymmetry": 0.0, "Vzz_axis": "along c", "isotope": "11B", "quadrupole_coupling_size_MHz": 2.67, "highest_NQR_line_MHz": 1.33}, "O1": {"Vzz_1e21_V_per_m2": -2.34, "asymmetry": 0.22, "isotope": "17O", "quadrupole_coupling_size_MHz": 1.45, "highest_NQR_line_MHz": 0.431}, "O2": {"Vzz_1e21_V_per_m2": -4.25, "asymmetry": 0.42, "isotope": "17O", "quadrupole_coupling_size_MHz": 2.63, "highest_NQR_line_MHz": 0.765}, "O3": {"Vzz_1e21_V_per_m2": 5.75, "asymmetry": 0.73, "isotope": "17O", "quadrupole_coupling_size_MHz": 3.56, "highest_NQR_line_MHz": 0.985}, "O4": {"Vzz_1e21_V_per_m2": 5.92, "asymmetry": 0.67, "isotope": "17O", "quadrupole_coupling_size_MHz": 3.66, "highest_NQR_line_MHz": 1.02}, "O5": {"Vzz_1e21_V_per_m2": 5.57, "asymmetry": 0.6, "isotope": "17O", "quadrupole_coupling_size_MHz": 3.45, "highest_NQR_line_MHz": 0.975}}}, "ground_state": {"method": "r²SCAN+U", "program": "dft", "energy_above_hull_meV_per_atom": 0, "magnetic_order": "antiferromagnetic"}, "notes_on_the_results": {"notes": ["Among the atoms of B, Vzz lies along 4 different directions.", "By Löwdin's projections, B's p orbital along the axis of Vzz holds 0.53 electrons, and the two across it 0.64 each on average. These counts move charge from anions to cations, so they compare only between sites with like neighbours, and to about 0.03 electron. In our tests an imbalance of under 0.2 electron followed the gradient poorly.", "Where the asymmetry is near 1, Vzz's sign and axis say little.", "The remaining notes are on the crystal's structure and ground state.", "The crystal's relaxation began in space group Pbam with 36 atoms in the primitive cell, and didn't keep that symmetry.", "The electrons with a U may settle in several states, and this is the lowest that a search found in this cell."]}, "run_times": {"this_property": ["r²SCAN+U single point with electric field gradients (72 atoms, 48 k-points, spin-polarised): 5.6 min on 16 vCPUs (AMD EPYC).", "r²SCAN+U single point (72 atoms, 48 k-points, spin-polarised): 6.5 min on 16 vCPUs (AMD EPYC).", "Together these used 3.2 vCPU-hours."]}}